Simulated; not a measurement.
{"formula": "HfTe2", "space_group": "P-3m1", "property": "dilute substitutional solute", "of": {"solute": "Mg"}, "method": {"name": "r²SCAN+rVV10 supercell, relaxed in a fixed cell and corrected for its strain", "program": "dft", "known_error": "In pure non-magnetic metals, plain r²SCAN missed 22 measured heats of solution by 0.13 eV on average and up to 0.5, 32 changes of volume by 0.6 Å³ and up to 3.8, with transition metals' the worst, and 18 bindings with a vacancy by 0.07 eV and up to 0.2, and all three heats at saturation were 0.3 to 0.7 eV too high; no compound was checked."}, "notes": ["One atom of Mg took the place of one of Hf or Te in a supercell of 54 atoms that repeats every 11.9 Å, and the atoms were relaxed in the fixed cell. Each of two unlike sites was calculated.", "The values leave out spin–orbit coupling."], "structure": {"cell": {"a": 3.977, "c": 6.758}, "sites": [["Hf", "1a", 0, 0, 0], ["Te", "2d", "1/3", "2/3", 0.2579]], "relaxed_in": "r²SCAN+rVV10", "starting_structure": "a calculated one from the Materials Project"}, "values": {"replaces": "Hf", "heat_of_solution_from_its_element_eV": -1.34, "chemical_potential_of_the_replaced_atom_for_that_heat_from_its_element_eV": -2.89, "heat_of_solution_at_saturation_eV": 0.76, "change_of_volume_Å3_per_solute_atom": -1.6}, "ground_state": {"method": "r²SCAN+rVV10", "program": "dft", "energy_above_hull_meV_per_atom": 0, "magnetic_order": "none"}, "notes_on_the_results": {"notes": ["Its heat of solution on Hf is −1.34 eV, counted from hcp Mg (space group P6_3/mmc), so dissolving it gives off heat. That is for the growth of the host that favours the solute most, with a chemical potential, counted from the element at 0 K, of −2.89 eV for Hf, in equilibrium with solid HfTe₅ from the Materials Project. The heat would be 1.07 eV on Te, in the growth that favours each. So those differences needn't be site preferences. The Mg prefers the site of Hf to that of Te by 3.66 eV where the host is grown poorest in Hf, and the site of Te to that of Hf by 0.11 eV where it is poorest in Te. At saturation the heat on Hf is 0.76 eV, with chemical potentials, counted from the elements at 0 K, of −1.97 eV for Mg and −2.77 eV for Hf, in equilibrium with solid MgTe₂ from the Materials Project. The higher the heat at saturation, the less dissolves.", "With the Mg on Hf, relaxing moves the nearest atoms: 6 Te by 0.04 Å outwards. The Mg stays on the site, and as nearest neighbours has 6 Te at 2.93 Å. By the cell's stress and the host's bulk modulus, each atom of Mg would shrink the crystal by 1.6 Å³, or 5% of a mean atom's volume. This state has no moments, and no run started with one on the solute.", "On Te the Mg would change the volume by −11.7 Å³, ends 0.90 Å off the site, and has 3 Te at 3.23 Å and 3 Hf at 3.60 Å.", "No site between the atoms was calculated. Each cell was relaxed again after the Mg had been pushed 0.3 Å off its place, so that no symmetry could hold it. That gained no more than 0.02 eV. A lower form may still have been missed. Zero-point motion and the entropy of vibrations are left out.", "The remaining notes are on the crystal's structure and ground state.", "Spin–orbit coupling takes the ground state's density of states at the Fermi level from 0.12 to 0.21 per eV per atom."]}, "run_times": {"this_property": ["Choice of a supercell: 3 s on 16 vCPUs (Intel Xeon).", "r²SCAN+rVV10 single point (3 atoms, 2,250 k-points): 9 s on 4 vCPUs (AMD EPYC 9R45).", "r²SCAN+rVV10 single point, 2 runs (3 atoms, 2,250 k-points): 16 s each on 4 vCPUs (AMD EPYC).", "r²SCAN+rVV10 single point, 2 runs (54 atoms, 5×5×5 k-mesh): 87 s to 2.4 min each on 16 vCPUs (AMD EPYC).", "r²SCAN+rVV10 relaxation in a fixed cell, 6 runs (54 atoms, 18 k-points): from 43 s (5 steps) to 3.5 min (8 steps) on 16 vCPUs (AMD EPYC), summing to 11 min.", "Together these used 4.0 vCPU-hours.", "Its runs, timed or not, include those on the perfect crystal, but not any shared ones behind its elements' energies and its competing phases."]}}